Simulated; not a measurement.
{"series": "Exchange of F in ZrF4 with a co-reactant, in the gas", "what_changes": "the co-reactant", "about": "These values are gathered from the members' own records, and the series may have further members that aren't given here. A pair of members is compared in the methods that have both. The methods disagree on it if two put it in opposite orders, each by more than any stated margin, and it's otherwise too close to tell if one is within that margin. Signs are counted likewise. A percentage is null where the mean size is within the margin. Agreement between methods doesn't show that they're right.", "quantities": [{"quantity": "the reaction's enthalpy at 298 K, in kJ/mol", "methods_and_checks": ["Single points, in Gaussian bases, on PBE0-D3(BJ) structures, with shared vibrational and spin–orbit terms. CCSD(T) is in a triple-zeta basis, with MP2's correction to quadruple zeta. A member may never have been made. The check that follows covers only the members that are marked as within it. On 30 measured exchange enthalpies (nearly all the mean, per ligand, of replacing all of a centre's halides, methyls or hydrides with HF or water), ωB97M-V is off by a mean of 5 kJ/mol (11%), and passes the marks that were set beforehand."], "members": [{"member": "NH3, which leaves NH2 on the centre and gives H–F", "ωB97M-V": 111.7, "PBE0-D3(BJ)": 108.0, "r²SCAN-D4": 115.9, "ωB97M(2)": 112.5, "CCSD(T)": 106.1}, {"member": "H2O, which leaves OH on the centre and gives H–F", "ωB97M-V": 42.1, "PBE0-D3(BJ)": 42.4, "r²SCAN-D4": 46.9, "ωB97M(2)": 42.4, "CCSD(T)": 38.1}, {"member": "H2S, which leaves SH on the centre and gives H–F", "ωB97M-V": 96.1, "PBE0-D3(BJ)": 86.4, "r²SCAN-D4": 93.3, "ωB97M(2)": 94.1, "CCSD(T)": 89.6}], "agreement": {"margin": 4.0, "all methods": {"on_each_member's_sign": {"agree": 3, "disagree": 0}, "on_each_pair's_order": {"agree": 3, "disagree": 0}}, "PBE0-D3(BJ) against ωB97M-V": {"on_each_member's_sign": {"agree": 3, "disagree": 0}, "on_each_pair's_order": {"agree": 3, "disagree": 0}, "mean_difference": -4.37, "mean_absolute_difference_as_percent_of_the_mean_size": 5.5, "mean_absolute_difference_in_changes_between_members_as_percent_of_their_mean_size": 14.4}, "r²SCAN-D4 against ωB97M-V": {"on_each_member's_sign": {"agree": 3, "disagree": 0}, "on_each_pair's_order": {"agree": 3, "disagree": 0}, "mean_difference": 2.07, "mean_absolute_difference_as_percent_of_the_mean_size": 4.7, "mean_absolute_difference_in_changes_between_members_as_percent_of_their_mean_size": 10.9}, "ωB97M(2) against ωB97M-V": {"on_each_member's_sign": {"agree": 3, "disagree": 0}, "on_each_pair's_order": {"agree": 3, "disagree": 0}, "mean_difference": -0.3, "mean_absolute_difference_as_percent_of_the_mean_size": 1.2, "mean_absolute_difference_in_changes_between_members_as_percent_of_their_mean_size": 4.0}, "CCSD(T) against ωB97M-V": {"on_each_member's_sign": {"agree": 3, "disagree": 0}, "on_each_pair's_order": {"agree": 3, "disagree": 0}, "mean_difference": -5.37, "mean_absolute_difference_as_percent_of_the_mean_size": 6.4, "mean_absolute_difference_in_changes_between_members_as_percent_of_their_mean_size": 3.6}}}, {"quantity": "the saddle point's enthalpy over the separate reactants at 298 K, in kJ/mol", "methods_and_checks": ["Single points, in Gaussian bases, on PBE0-D3(BJ) structures, with shared vibrational and spin–orbit terms. CCSD(T) is in a triple-zeta basis, with MP2's correction to quadruple zeta. A member may never have been made. The check that follows covers only the members that are marked as within it. A check on 9 measured activation energies (of β-hydride elimination from alkyls of B, Al and Ga, and of the decay of SiH4, Si2H6 and GeH4) missed its marks, as only 5 gave a saddle in PBE0. With ωB97M-V added for such saddles, 9 of the same cases give one, and ωB97M-V is off by a mean of 10 kJ/mol (6.3%), and most on Si2H6, whose saddle lies under its products. Its changes between like molecules are 83% off, and too few are clear for a verdict. Any complex of the two reactants isn't calculated here. Where a Lewis acid meets a base such as NH3 or H2O, the barrier from their complex can be higher by 100 kJ/mol or more."], "members": [{"member": "H2O, which leaves OH on the centre and gives H–F", "note": "In enthalpy the saddle lies below the separate products, so parting those takes more than this barrier.", "ωB97M-V": 5.1, "PBE0-D3(BJ)": 5.5, "r²SCAN-D4": -0.6, "ωB97M(2)": 7.7, "CCSD(T)": 4.0}, {"member": "H2S, which leaves SH on the centre and gives H–F", "note": "In enthalpy the saddle lies below the separate products, so parting those takes more than this barrier.", "ωB97M-V": 54.9, "PBE0-D3(BJ)": 44.0, "r²SCAN-D4": 39.5, "ωB97M(2)": 56.2, "CCSD(T)": 55.4}], "agreement": {"margin": 4.0, "all methods": {"on_each_member's_sign": {"agree": 1, "disagree": 0, "too_close_to_tell": 1}, "on_each_pair's_order": {"agree": 1, "disagree": 0}}, "PBE0-D3(BJ) against ωB97M-V": {"on_each_member's_sign": {"agree": 2, "disagree": 0}, "on_each_pair's_order": {"agree": 1, "disagree": 0}, "mean_difference": -5.25, "mean_absolute_difference_as_percent_of_the_mean_size": 18.8, "mean_absolute_difference_in_changes_between_members_as_percent_of_their_mean_size": 22.7}, "r²SCAN-D4 against ωB97M-V": {"on_each_member's_sign": {"agree": 1, "disagree": 0, "too_close_to_tell": 1}, "on_each_pair's_order": {"agree": 1, "disagree": 0}, "mean_difference": -10.5, "mean_absolute_difference_as_percent_of_the_mean_size": 35.2, "mean_absolute_difference_in_changes_between_members_as_percent_of_their_mean_size": 19.5}, "ωB97M(2) against ωB97M-V": {"on_each_member's_sign": {"agree": 2, "disagree": 0}, "on_each_pair's_order": {"agree": 1, "disagree": 0}, "mean_difference": 1.95, "mean_absolute_difference_as_percent_of_the_mean_size": 6.5, "mean_absolute_difference_in_changes_between_members_as_percent_of_their_mean_size": 2.6}, "CCSD(T) against ωB97M-V": {"on_each_member's_sign": {"agree": 1, "disagree": 0, "too_close_to_tell": 1}, "on_each_pair's_order": {"agree": 1, "disagree": 0}, "mean_difference": -0.3, "mean_absolute_difference_as_percent_of_the_mean_size": 2.7, "mean_absolute_difference_in_changes_between_members_as_percent_of_their_mean_size": 3.2}}}]}